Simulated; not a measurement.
{"material": "Sr₀.₅Pb₀.₅SnO₃/Ba₀.₅Sr₀.₅Hf₀.₇₅Ti₀.₂₅O₃ on Sr₀.₅Pb₀.₅SnO₃(001)", "family": "junctions of perovskite oxides", "design": {"substrate": "Sr0.5Pb0.5SnO3", "face": "001", "first": "Sr0.5Pb0.5SnO3", "second": "Ba0.5Sr0.5Hf0.75Ti0.25O3"}, "junction": "Sr₀.₅Pb₀.₅SnO₃/Ba₀.₅Sr₀.₅Hf₀.₇₅Ti₀.₂₅O₃ on Sr₀.₅Pb₀.₅SnO₃(001)", "structure": "perovskite", "substrate": "Sr₀.₅Pb₀.₅SnO₃", "face": "(001)", "method": {"program": "dft", "version": "0.2.0 for most permittivities and relaxations of superlattices", "settings": "PAW at 520 eV. Each layer is relaxed in r²SCAN as a strained bulk crystal. Its band edges are those of a dielectric-dependent hybrid, which is PBE0 with its share of exact exchange set once to the inverse of the layer's electronic permittivity in r²SCAN. r²SCAN adds the shifts from a finer k-mesh and from spin–orbit coupling. The potentials at the atoms of an r²SCAN superlattice line up the two layers, whose middles are held while the interfaces relax, and the barriers are the mean of its two interfaces'."}, "check_against_measurements": {"summary": "The barrier for holes was compared with five measured junctions (Schafranek et al., 2011; Treske et al., 2015; Baniecki et al., 2017; Kim et al., 2019; Hoffmann et al., 2026), which are too few for a verdict. Two of the five are photoemission values that their authors think 0.3 and 0.4 eV too small, and two more junctions were left out since laboratories disagree. Its mean error was 0.58 eV in a value, more than the measured values' mean size of 0.34 eV, and 0.43 eV in a change between two junctions, which beats predicting no change (0.73 eV) only through one of the five. Two barriers calculated as 1.1 eV were measured as 0.16 and 0.30 eV, and one calculated as −0.54 eV as 0.15 eV. HSE06, which hadn't been chosen beforehand, did better on the same five, with 0.37 eV in a value and 0.16 eV in a change. The barrier for electrons did worse than predicting no change, with a mean error of 1.2 eV on six junctions, whose values were derived from valence offsets and gaps, or from tunnelling fits that their authors call underestimates (Kim et al., 2017 and 2019; Cho et al., 2021). Alloys and the gaps are unchecked.", "properties": {"barrier for holes": {"bar": "missed, with too few cases, an error in a change of 0.43 eV, against a bar of 0.35 and 0.73 for predicting no change, and an error in a value of 0.58 eV, against a bar of 0.17", "least_change_taken_as_resolved": "0.75 eV"}}, "failed": {"barrier for electrons": "an error in a change of 0.83 eV, against a bar of 0.13 and 0.27 for predicting no change"}}, "warnings": "An alloy is one small ordered cell, the interfaces are undoped, and the atoms don't vibrate. Whether a layer could be grown, or would relax its strain, separate or take another structure, is untested. Each bulk layer keeps a centre of inversion, so a ferroelectric is calculated unpolarised. The superlattice's free planes can polarise. In five junctions with a titanate, barring their moves in the plane changed the r²SCAN line-up by up to 0.05 eV. Relaxed in the DFT code's r²SCAN, eleven alloys' lattice constants lay from 0.1% below to 0.8% above the interpolated ones, so an alloy's strains can be out by that much. Two B cations in equal amounts are in rock-salt order, whose gap may be far from a random alloy's. The layers share an AO plane at one interface and a BO₂ plane at the other, and the barriers are the mean of the two. Those planes leave no charge even where the cations' valences differ, so any electron gas is left out.", "definitions": "The barrier for electrons is the second layer's conduction edge less the first's, and that for holes is the first's valence edge less the second's. Of the four methods, the last is the result, and the only one that the check against measurements speaks of. The substrate only sets the lattice in the plane. Strain is positive under tension, against a lattice that in an alloy is interpolated linearly between calculated ones.", "barriers_from_the_first_layer_into_the_second_eV": {"r²SCAN": {"electrons": 0.353, "holes": 0.464}, "HSE06": {"electrons": 0.642, "holes": 0.608}, "dielectric-dependent hybrid": {"electrons": 0.676, "holes": 0.649}, "that hybrid with spin–orbit coupling": {"electrons": 0.684, "holes": 0.653}}, "calculated_alignment": "straddling (type I)", "layers": [{"material": "Sr₀.₅Pb₀.₅SnO₃", "is_an_ordered_model_of_an_alloy": true, "strains_along_the_cell_vectors_in_the_plane_percent": [0.0, 0.0], "principal_strains_in_the_plane_percent": [-0.0, -0.0], "strain_along_the_growth_percent": -0.04, "mean_bonds_A": {"Sn–O": 2.064}, "mean_B_O_B_angles_degrees": {"in the plane": 159.1, "across the plane": 158.7}, "electronic_permittivity_r2scan": 4.73, "share_of_exact_exchange": 0.211, "orbitals_of_the_edges_r2scan": {"valence": {"O 2p": 0.749, "Sn 5p": 0.009, "Pb 6s": 0.234}, "conduction": {"O 2s": 0.147, "O 2p": 0.262, "Sn 5s": 0.53, "Sr 5s": 0.016, "Pb 6s": 0.041}}, "gap_eV": {"r²SCAN": 2.227, "HSE06": 2.91, "dielectric-dependent hybrid": 3.304, "that hybrid with spin–orbit coupling": 3.29}, "structure_before_relaxing_A": {"symbols": ["O", "O", "O", "O", "O", "O", "O", "O", "O", "O", "O", "O", "Sn", "Sn", "Sn", "Sn", "Sr", "Pb", "Sr", "Pb"], "cell": [[5.741, 0.0, 0.0], [0.0, 5.741, 0.0], [0.0, 0.0, 8.119]], "positions": [[1.291725, 1.578775, -0.202975], [4.162225, 1.291725, 0.202975], [1.578775, 4.449275, -0.202975], [4.449275, 4.162225, 0.202975], [0.28705, 0.0, 2.02975], [2.58345, 2.8705, 2.02975], [1.291725, 1.578775, 4.262475], [4.162225, 1.291725, 3.856525], [1.578775, 4.449275, 4.262475], [4.449275, 4.162225, 3.856525], [-0.28705, 0.0, 6.08925], [3.15755, 2.8705, 6.08925], [0.0, 0.0, 0.0], [2.8705, 2.8705, 0.0], [0.0, 0.0, 4.0595], [2.8705, 2.8705, 4.0595], [2.8705, 0.0, 2.02975], [0.0, 2.8705, 2.02975], [2.8705, 0.0, 6.08925], [0.0, 2.8705, 6.08925]]}, "structure_after_relaxing_A": {"symbols": ["O", "O", "O", "O", "O", "O", "O", "O", "O", "O", "O", "O", "Sn", "Sn", "Sn", "Sn", "Sr", "Pb", "Sr", "Pb"], "cell": [[5.741, 0.0, 0.0], [0.0, 5.741, 0.0], [0.0, 0.0, 8.115604]], "positions": [[1.287262, 1.582371, 7.800512], [4.112065, 1.24575, 0.253524], [1.628935, 4.49525, 7.86208], [4.453738, 4.158629, 0.315092], [0.378753, 0.066716, 2.028901], [2.495457, 2.912011, 2.028901], [1.287262, 1.582371, 4.372894], [4.112065, 1.24575, 3.804278], [1.628935, 4.49525, 4.311326], [4.453738, 4.158629, 3.74271], [5.362247, -0.066716, 6.086703], [3.245543, 2.828989, 6.086703], [0.0, 0.0, -0.0], [2.8705, 2.8705, -0.0], [0.0, 0.0, 4.057802], [2.8705, 2.8705, 4.057802], [2.8963, -0.130599, 2.028901], [-0.04305, 2.775096, 2.028901], [2.8447, 0.130599, 6.086703], [0.04305, 2.965904, 6.086703]]}}, {"material": "Ba₀.₅Sr₀.₅Hf₀.₇₅Ti₀.₂₅O₃", "is_an_ordered_model_of_an_alloy": true, "strains_along_the_cell_vectors_in_the_plane_percent": [-0.66, -0.66], "principal_strains_in_the_plane_percent": [-0.66, -0.66], "strain_along_the_growth_percent": 0.86, "mean_bonds_A": {"Hf–O": 2.074, "Ti–O": 1.986}, "mean_B_O_B_angles_degrees": {"in the plane": 167.5, "across the plane": 173.9}, "electronic_permittivity_r2scan": 4.55, "share_of_exact_exchange": 0.22, "orbitals_of_the_edges_r2scan": {"valence": {"O 2p": 0.997}, "conduction": {"O 2p": 0.018, "Hf 5d": 0.228, "Ti 3d": 0.751}}, "gap_eV": {"r²SCAN": 3.044, "HSE06": 4.16, "dielectric-dependent hybrid": 4.629, "that hybrid with spin–orbit coupling": 4.626}, "structure_before_relaxing_A": {"symbols": ["O", "O", "O", "O", "O", "O", "O", "O", "O", "O", "O", "O", "Hf", "Hf", "Hf", "Ti", "Ba", "Sr", "Ba", "Sr"], "cell": [[5.741, 0.0, 0.0], [0.0, 5.741, 0.0], [0.0, 0.0, 8.205416]], "positions": [[1.291725, 1.578775, -0.205129], [4.162225, 1.291725, 0.205129], [1.578775, 4.449275, -0.205129], [4.449275, 4.162225, 0.205129], [0.287059, 0.0, 2.051354], [2.583441, 2.8705, 2.051354], [1.291725, 1.578775, 4.307837], [4.162225, 1.291725, 3.897579], [1.578775, 4.449275, 4.307837], [4.449275, 4.162225, 3.897579], [-0.287059, 0.0, 6.154062], [3.157559, 2.8705, 6.154062], [0.0, 0.0, 0.0], [2.8705, 2.8705, 0.0], [0.0, 0.0, 4.102708], [2.8705, 2.8705, 4.102708], [2.8705, 0.0, 2.051354], [0.0, 2.8705, 2.051354], [2.8705, 0.0, 6.154062], [0.0, 2.8705, 6.154062]]}, "structure_after_relaxing_A": {"symbols": ["O", "O", "O", "O", "O", "O", "O", "O", "O", "O", "O", "O", "Hf", "Hf", "Hf", "Ti", "Ba", "Sr", "Ba", "Sr"], "cell": [[5.741, 0.0, 0.0], [0.0, 5.741, 0.0], [0.008891, -0.008495, 8.243386]], "positions": [[1.186948, 1.686981, 8.131292], [4.078092, 1.210622, -0.01536], [1.671799, 4.521883, 8.258746], [4.562943, 4.045524, 0.112094], [0.052934, 0.108897, 2.070407], [2.79791, 2.803259, 2.124018], [1.497808, 1.448886, 4.2146], [4.336675, 1.533225, 4.136173], [1.413216, 4.19928, 4.107213], [4.252083, 4.283619, 4.028786], [5.696957, -0.117392, 6.172979], [2.95198, 2.929246, 6.119367], [-0.0, 0.0, 0.0], [2.8705, 2.8705, 0.0], [0.004445, -0.004248, 4.121693], [2.874945, 2.866252, 4.121693], [2.883503, -0.01064, 2.117618], [0.023707, 2.846944, 2.127337], [2.866388, 0.002145, 6.125768], [-0.014816, 2.885561, 6.116049]]}}], "superlattice": {"thicknesses_A": {"Ba₀.₅Sr₀.₅Hf₀.₇₅Ti₀.₂₅O₃": 22.7, "Sr₀.₅Pb₀.₅SnO₃": 26.4}, "atoms_held": [1, 3, 6, 8, 11, 14, 17, 20, 23, 26, 29, 31, 34, 36, 39, 42, 45, 48, 51, 53, 56, 59, 63, 66, 70, 73, 76, 79, 82, 85, 89, 92, 95, 98, 102, 105, 108, 111, 115, 118], "structure_before_relaxing_A": {"symbols": ["O", "O", "O", "O", "O", "O", "O", "O", "O", "O", "O", "O", "O", "O", "O", "O", "O", "O", "O", "O", "O", "O", "O", "O", "O", "O", "O", "O", "O", "O", "O", "O", "O", "Hf", "Hf", "Hf", "Hf", "Hf", "Hf", "Hf", "Hf", "Ti", "Ti", "Ti", "Ba", "Ba", "Ba", "Sr", "Sr", "Sr", "Ba", "Ba", "Sr", "Sr", "Sr", "O", "O", "O", "O", "O", "O", "O", "O", "O", "O", "O", "O", "O", "O", "O", "O", "O", "O", "O", "O", "O", "O", "O", "O", "O", "O", "O", "O", "O", "O", "O", "O", "O", "O", "O", "O", "O", "O", "O", "Sn", "Sn", "Sn", "Sn", "Sn", "Sn", "Sn", "Sn", "Sn", "Sn", "Sn", "Sn", "Sn", "Sr", "Sr", "Sr", "Pb", "Pb", "Pb", "Sr", "Sr", "Sr", "Sr", "Pb", "Pb", "Pb"], "cell": [[5.741, 0.0, 0.0], [0.0, 5.741, 0.0], [0.02445, -0.023361, 49.045024]], "positions": [[1.202507, 1.672115, 48.932931], [1.186948, 1.686981, 8.131292], [1.195839, 1.678486, 16.374678], [4.086983, 1.202127, 8.228026], [4.095874, 1.193632, 16.471412], [1.662908, 4.530378, 0.01536], [1.671799, 4.521883, 8.258746], [1.68069, 4.513388, 16.502132], [4.571834, 4.037029, 8.35548], [4.580725, 4.028534, 16.598866], [0.052934, 0.108897, 2.070407], [0.061825, 0.100402, 10.313793], [0.070716, 0.091907, 18.557179], [2.79791, 2.803259, 2.124018], [2.806801, 2.794764, 10.367404], [2.815692, 2.786269, 18.61079], [1.497808, 1.448886, 4.2146], [1.506699, 1.440391, 12.457986], [1.51559, 1.431896, 20.701372], [4.336675, 1.533225, 4.136173], [4.345566, 1.52473, 12.379559], [4.354457, 1.516235, 20.622945], [1.413216, 4.19928, 4.107213], [1.422107, 4.190785, 12.350599], [1.430998, 4.18229, 20.593985], [4.252083, 4.283619, 4.028786], [4.260974, 4.275124, 12.272172], [4.269865, 4.266629, 20.515558], [5.696957, 5.623608, 6.172979], [5.705848, 5.615113, 14.416365], [2.95198, 2.929246, 6.119367], [2.960871, 2.920751, 14.362753], [2.969762, 2.912256, 22.606139], [0.0, 0.0, 0.0], [0.008891, 5.732505, 8.243386], [0.017782, 5.72401, 16.486772], [2.879391, 2.862005, 8.243386], [2.888282, 2.85351, 16.486772], [0.004445, 5.736752, 4.121693], [0.013336, 5.728257, 12.365079], [0.022227, 5.719762, 20.608465], [2.874945, 2.866252, 4.121693], [2.883836, 2.857757, 12.365079], [2.892727, 2.849262, 20.608465], [2.883503, 5.73036, 2.117618], [2.892394, 5.721865, 10.361004], [2.901285, 5.71337, 18.60439], [0.023707, 2.846944, 2.127337], [0.032598, 2.838449, 10.370723], [0.041489, 2.829954, 18.614109], [2.866388, 0.002145, 6.125768], [2.875279, -0.00635, 14.369154], [5.726184, 2.885561, 6.116049], [5.735075, 2.877066, 14.359435], [5.743966, 2.868571, 22.602821], [1.311712, 1.55901, 24.38312], [1.311712, 1.55901, 32.498724], [1.311712, 1.55901, 40.614328], [4.136515, 1.222389, 24.951736], [4.136515, 1.222389, 33.06734], [4.136515, 1.222389, 41.182944], [4.112065, 1.24575, 0.253524], [1.653385, 4.471889, 24.444688], [1.653385, 4.471889, 32.560292], [1.653385, 4.471889, 40.675896], [4.478188, 4.135268, 25.013304], [4.478188, 4.135268, 33.128908], [4.478188, 4.135268, 41.244512], [4.453738, 4.158629, 0.315092], [0.403203, 0.043355, 26.727114], [0.403203, 0.043355, 34.842718], [0.403203, 0.043355, 42.958322], [2.519907, 2.88865, 26.727114], [2.519907, 2.88865, 34.842718], [2.519907, 2.88865, 42.958322], [1.311712, 1.55901, 29.071106], [1.311712, 1.55901, 37.18671], [1.311712, 1.55901, 45.302314], [4.136515, 1.222389, 28.50249], [4.136515, 1.222389, 36.618094], [4.136515, 1.222389, 44.733698], [1.653385, 4.471889, 29.009538], [1.653385, 4.471889, 37.125142], [1.653385, 4.471889, 45.240746], [4.478188, 4.135268, 28.440922], [4.478188, 4.135268, 36.556526], [4.478188, 4.135268, 44.67213], [5.386697, 5.650923, 22.669312], [5.386697, 5.650923, 30.784915], [5.386697, 5.650923, 38.90052], [5.386697, 5.650923, 47.016123], [3.269993, 2.805628, 30.784915], [3.269993, 2.805628, 38.90052], [3.269993, 2.805628, 47.016123], [0.02445, 5.717639, 24.698212], [0.02445, 5.717639, 32.813816], [0.02445, 5.717639, 40.92942], [2.89495, 2.847139, 24.698212], [2.89495, 2.847139, 32.813816], [2.89495, 2.847139, 40.92942], [2.8705, 2.8705, 0.0], [0.02445, 5.717639, 28.756015], [0.02445, 5.717639, 36.871618], [0.02445, 5.717639, 44.987222], [2.89495, 2.847139, 28.756015], [2.89495, 2.847139, 36.871618], [2.89495, 2.847139, 44.987222], [2.92075, 5.58704, 26.727114], [2.92075, 5.58704, 34.842718], [2.92075, 5.58704, 42.958322], [5.7224, 2.751735, 26.727114], [5.7224, 2.751735, 34.842718], [5.7224, 2.751735, 42.958322], [2.86915, 0.107238, 22.669312], [2.86915, 0.107238, 30.784915], [2.86915, 0.107238, 38.90052], [2.86915, 0.107238, 47.016123], [0.0675, 2.942543, 30.784915], [0.0675, 2.942543, 38.90052], [0.0675, 2.942543, 47.016123]]}, "structure_after_relaxing_A": {"symbols": ["O", "O", "O", "O", "O", "O", "O", "O", "O", "O", "O", "O", "O", "O", "O", "O", "O", "O", "O", "O", "O", "O", "O", "O", "O", "O", "O", "O", "O", "O", "O", "O", "O", "Hf", "Hf", "Hf", "Hf", "Hf", "Hf", "Hf", "Hf", "Ti", "Ti", "Ti", "Ba", "Ba", "Ba", "Sr", "Sr", "Sr", "Ba", "Ba", "Sr", "Sr", "Sr", "O", "O", "O", "O", "O", "O", "O", "O", "O", "O", "O", "O", "O", "O", "O", "O", "O", "O", "O", "O", "O", "O", "O", "O", "O", "O", "O", "O", "O", "O", "O", "O", "O", "O", "O", "O", "O", "O", "O", "Sn", "Sn", "Sn", "Sn", "Sn", "Sn", "Sn", "Sn", "Sn", "Sn", "Sn", "Sn", "Sn", "Sr", "Sr", "Sr", "Pb", "Pb", "Pb", "Sr", "Sr", "Sr", "Sr", "Pb", "Pb", "Pb"], "cell": [[5.741, 0.0, 0.0], [0.0, 5.741, 0.0], [0.02445, -0.023361, 49.045024]], "positions": [[1.321488, 1.596703, 48.897168], [1.186948, 1.686981, 8.131292], [1.190863, 1.681474, 16.358282], [4.086983, 1.202127, 8.228026], [4.10189, 1.20612, 16.506503], [1.660789, 4.507938, -0.1252], [1.671799, 4.521883, 8.258746], [1.678369, 4.516939, 16.48304], [4.571834, 4.037029, 8.35548], [4.567265, 4.039907, 16.629885], [0.140322, 0.100599, 2.073452], [0.061825, 0.100402, 10.313793], [0.134984, 0.080332, 18.57398], [2.679066, 2.83022, 2.142547], [2.806801, 2.794764, 10.367404], [2.727368, 2.799645, 18.625902], [1.473595, 1.463404, 4.255527], [1.506699, 1.440391, 12.457986], [1.532483, 1.428644, 20.810649], [4.311042, 1.51375, 4.089709], [4.345566, 1.52473, 12.379559], [4.352496, 1.504796, 20.539965], [1.415632, 4.209169, 4.166785], [1.422107, 4.190785, 12.350599], [1.485191, 4.228921, 20.729764], [4.260766, 4.265953, 4.010529], [4.260974, 4.275124, 12.272172], [4.306298, 4.247552, 20.45577], [5.671763, 5.634516, 6.175179], [5.705848, 5.615113, 14.416365], [2.97838, 2.922648, 6.119614], [2.960871, 2.920751, 14.362753], [3.157599, 2.882648, 22.586083], [-0.001192, 0.008497, 0.001239], [0.008891, 5.732505, 8.243386], [0.021322, 5.725413, 16.497191], [2.879391, 2.862005, 8.243386], [2.876883, 2.855658, 16.495199], [0.003285, 5.732275, 4.122382], [0.013336, 5.728257, 12.365079], [0.035028, 5.733952, 20.633959], [2.857991, 2.867935, 4.12966], [2.883836, 2.857757, 12.365079], [2.926229, 2.856544, 20.626243], [2.884857, 5.723379, 2.110512], [2.892394, 5.721865, 10.361004], [2.908878, 5.709048, 18.622798], [0.021008, 2.825066, 2.169576], [0.032598, 2.838449, 10.370723], [0.040966, 2.8334, 18.611842], [2.865393, 0.004232, 6.126381], [2.875279, -0.00635, 14.369154], [5.718592, 2.883541, 6.122286], [5.735075, 2.877066, 14.359435], [5.762922, 2.916191, 22.563682], [1.250114, 1.600919, 24.344963], [1.311712, 1.55901, 32.498724], [1.310365, 1.561799, 40.612369], [4.083346, 1.162796, 24.823798], [4.136515, 1.222389, 33.06734], [4.13385, 1.218593, 41.1777], [4.140794, 1.275864, 0.12096], [1.679925, 4.491024, 24.434191], [1.653385, 4.471889, 32.560292], [1.656284, 4.473686, 40.682136], [4.528699, 4.059248, 24.902586], [4.478188, 4.135268, 33.128908], [4.482108, 4.133667, 41.24533], [4.520666, 4.107103, 0.295904], [0.373182, 0.033703, 26.700364], [0.403203, 0.043355, 34.842718], [0.397735, 0.052136, 42.952629], [2.532519, 2.874308, 26.688047], [2.519907, 2.88865, 34.842718], [2.529756, 2.879224, 42.958776], [1.293068, 1.564689, 29.04187], [1.311712, 1.55901, 37.18671], [1.30217, 1.575723, 45.307044], [4.109318, 1.191976, 28.494615], [4.136515, 1.222389, 36.618094], [4.120836, 1.203892, 44.776931], [1.656693, 4.47253, 28.971333], [1.653385, 4.471889, 37.125142], [1.689957, 4.503725, 45.20536], [4.485576, 4.115819, 28.419102], [4.478188, 4.135268, 36.556526], [4.509032, 4.108951, 44.68627], [5.481863, 5.619824, 22.657051], [5.391757, 5.642488, 30.776405], [5.386697, 5.650923, 38.90052], [5.462028, 5.630857, 46.999093], [3.260637, 2.804214, 30.772549], [3.269993, 2.805628, 38.90052], [3.250714, 2.860971, 47.023641], [0.032484, 5.707974, 24.673086], [0.02445, 5.717639, 32.813816], [0.024452, 5.719045, 40.925611], [2.878904, 2.827566, 24.636666], [2.89495, 2.847139, 32.813816], [2.897603, 2.846354, 40.929439], [2.897439, 2.891009, 0.047176], [0.015584, 5.712256, 28.740454], [0.02445, 5.717639, 36.871618], [0.03619, 5.716302, 44.975918], [2.895919, 2.837045, 28.731872], [2.89495, 2.847139, 36.871618], [2.891457, 2.851206, 44.99232], [2.920784, 5.565407, 26.684533], [2.92075, 5.58704, 34.842718], [2.924421, 5.586531, 42.963296], [5.749939, 2.753005, 26.677122], [5.7224, 2.751735, 34.842718], [5.732435, 2.754903, 42.957755], [2.899206, 0.030632, 22.610363], [2.8636, 0.10398, 30.769359], [2.86915, 0.107238, 38.90052], [2.887499, 0.108638, 47.010821], [0.06483, 2.941862, 30.77281], [0.0675, 2.942543, 38.90052], [0.015835, 2.934418, 47.047207]]}}, "run_times": ["r²SCAN relaxation of a strained layer in the DFT code, 4 runs (20 atoms): 49 to 153 s each on 16 vCPUs (AMD EPYC, Intel Xeon).", "r²SCAN bands and permittivity of a strained layer in the DFT code, 2 runs (20 atoms): 124 to 144 s each on 16 vCPUs (AMD EPYC, Intel Xeon).", "r²SCAN, HSE06, dielectric-dependent hybrid and spin–orbit levels of a strained layer in the DFT code, 2 runs (20 atoms): 178 to 219 s each on 16 vCPUs (AMD EPYC, Intel Xeon).", "r²SCAN relaxation of the superlattice (120 atoms): 215 s on 16 vCPUs (AMD EPYC)."]}